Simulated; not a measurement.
{"formula": "ZrTiPd", "space_group": "Amm2", "property": "magnetic ground state among collinear orders", "method": {"name": "r²SCAN", "program": "dft", "known_error": "On metals with no moment on V to Ni or in an f shell in our tests, it told rightly whether a magnet has a net moment or is an antiferromagnet in 4 of 7, gave moments to 7 of 18 that have no magnetic order, and made weak magnets' moments several times too large. Its competing phases and elements may have used any of our builds. Put on one zero, their energies agreed within 0.13 meV per atom in nine of ten, but about one magnetic run in fifty ended in another state."}, "notes": ["The moments are spins alone, and a site's is that within a sphere whose radius is about 0.4 of its atom's shortest bond.", "A label such as Zr1 counts that element's sites, in the structure's order."], "caution": "Some of these results are doubtful; see the notes after them.", "values": {"magnetic_order": "ferromagnetic", "kind_of_order_is_decided_in_this_method": false, "net_moment_μB_per_formula_unit": 0.26, "magnetisation_T": 0.055, "site_moments_μB": {"Zr1": -0.03, "Zr2": -0.04, "Ti1": 0.37, "Ti3": 0.25}, "spin_polarisation_at_fermi_level_percent": -2, "list_of_orders": [{"order": "parallel spins", "energy_meV_per_magnetic_atom": 0}, {"order": "spins opposed in none of the Ti1–Ti1 pairs at 5.37 Å and all at 8.60 Å", "energy_meV_per_magnetic_atom": 0.5}, {"order": "spins opposed in all of the Ti1–Ti1 pairs at 5.37 Å and all at 8.60 Å (0.2 μB on only 1/3 of the Ti)", "energy_meV_per_magnetic_atom": 10.3}, {"order": "spins opposed in all of the Ti1–Ti1 pairs at 5.37 Å and none at 8.60 Å (0.3 μB on only 1/3 of the Ti)", "energy_meV_per_magnetic_atom": 10.4}]}, "structure": {"cell": {"a": 8.597, "b": 5.466, "c": 9.233}, "sites": [["Zr", "4c", 0.1932, 0, 0], ["Zr", "4c", 0.3112, 0, 0.3353], ["Ti", "2a", 0, 0, 0.4885], ["Ti", "2b", 0.5, 0, 0.8059], ["Ti", "4d", 0, 0.2432, 0.2522], ["Pd", "4c", 0.2453, 0, 0.6633], ["Pd", "4e", 0.5, 0.2432, 0.0557]], "relaxed_in": "r²SCAN", "starting_structure": "a calculated one from the Materials Project"}, "ground_state": {"method": "r²SCAN", "program": "dft", "energy_above_hull_meV_per_atom": 49}, "notes_on_the_results": {"notes": ["By their coarse meshes of k-points, the list's energies can be several meV off.", "The polarisation is averaged over about 0.1 eV, and is negative since it favours the minority spin.", "The magnetic order is undecided, since the lowest states are too close to rank with confidence. The values are for one of them. DFT often gives a metal weak moments that the real one lacks, so this one's may not be real.", "This is the lowest state found from 11 collinear starts. The list's distances and energies, per magnetic atom, are from rougher runs with fewer k-points, on the structure relaxed from parallel spins. With the full k-points, and relaxed only where that promised a gain, the best other state lies 0.9 meV per magnetic atom higher. The list leaves out further states, from +10.4 up. The atoms that count as magnetic here are 3/4 of the Ti."]}}